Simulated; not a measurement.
{"formula": "Zn2Si2AsP3", "space_group": "C2", "property": "lattice thermal conductivity", "of": {"temperature_K": 300}, "method": {"name": "the phonons' Boltzmann equation with three-phonon, four-phonon and isotope scattering, and wave-like tunnelling between branches, on forces from r²SCAN", "program": "The DFT code, phono3py 4.13 and FourPhonon 1.3, with our own scripts for the force constants", "known_error": "In our test of r²SCAN near 300 K on 44 crystals that are bonded in three dimensions, it lay typically 13% above single crystals' measured values and 50% above polycrystals', and one in ten was off by a factor of 2."}, "notes": ["As and P are ordered here on sites with like surroundings, over which a real sample may mix them at random. The conductivity is the ordered model's. Scattering by disorder is left out, so the disordered alloy's may be several times lower, above all where it mixes unlike masses.", "The conductivity is a mean over directions, for the perfect lattice as it is at 0 K, whether or not that survives to this temperature.", "The force constants were fitted to the forces in 178 randomly displaced supercells, with Born charges found by perturbation theory with r²SCAN.", "The strongest bonds set the cubic forces' share, which says little of a loosely held atom.", "The carriers' medians are weighted by the heat that each mode carries, and that of the free path needn't be the product of the other two. These medians follow whichever modes still carry the heat, so more scattering can raise them.", "Branches are counted from the lowest at each wavevector.", "The phonons' mesh has 1,210 wavevectors, and a listed mode's share of the heat is that of all its equivalent wavevectors together. The modes nearest Γ also stand for the longer waves that the mesh misses, so their shares, and those of the lowest frequencies, depend on the mesh.", "The grains' walls are taken to scatter every phonon. The values by axis within one grain have the bulk crystal's tunnelling.", "An element's sites are numbered in the order in which the structure lists them.", "Wavevectors q are in the reciprocal axes of the conventional cell.", "The remaining notes are on the crystal's structure and ground state.", "The gap in r²SCAN is typically 20 to 30% too narrow, by our tests."], "values": {"conductivity_W_per_m_K": 23, "conductivity_by_axis_W_per_m_K": {"a": 24, "b": 21, "c": 25}, "isotopically_pure_conductivity_W_per_m_K": 24, "conductivity_in_100_nm_grains_W_per_m_K": 6.6, "conductivity_by_axis_within_one_100_nm_grain_W_per_m_K": {"a": 6.7, "b": 6.3, "c": 6.7}, "frequency_below_which_heat_is_carried_in_100_nm_grains_cm-1": {"50%": 77, "90%": 186}, "percent_of_heat_by_the_lowest_three_branches_in_100_nm_grains": 70, "lattice_thermal_diffusivity_mm2_per_s": 13, "isochoric_heat_capacity_MJ_per_m3_K": 1.81, "heat_carriers": {"median_free_path_nm": 430, "median_speed_km_per_s": 3.5, "median_lifetime_ps": 110, "percent_of_heat_capacity_that_carries_half_the_heat": 0.41}, "frequency_below_which_heat_is_carried_cm-1": {"50%": 48, "90%": 94}, "percent_of_heat_by_frequency_cm-1": {"0 to 40": 35, "40 to 60": 31, "60 to 80": 20, "80 to 100": 6, "100 to 120": 2, "120 to 140": 1, "140 to 160": 1, "over 160": 5}, "percent_of_heat_by_branch": {"1": 40, "2": 28, "3": 22, "4": 1, "5": 2, "6": 1, "7 to 24": 6}, "modes_that_carry_the_most_heat": [{"branch": 1, "at": "q = (1/5, 0, −1/11)", "equivalent_wavevectors": 2, "frequency_cm-1": 22, "speed_km_per_s": 3.8, "lifetime_ps": 650, "percent_of_heat": 3.4}, {"branch": 1, "at": "q = (0, 0, 1/11)", "equivalent_wavevectors": 2, "frequency_cm-1": 22, "speed_km_per_s": 4.1, "lifetime_ps": 490, "percent_of_heat": 2.9}, {"branch": 3, "at": "q = (1/5, 0, 0)", "equivalent_wavevectors": 2, "frequency_cm-1": 37, "speed_km_per_s": 5.8, "lifetime_ps": 230, "percent_of_heat": 2.8}, {"branch": 3, "at": "q = (0, 1/11, 0)", "equivalent_wavevectors": 2, "frequency_cm-1": 34, "speed_km_per_s": 6.0, "lifetime_ps": 230, "percent_of_heat": 2.8}, {"branch": 1, "at": "q = (0, 1/11, 1/11)", "equivalent_wavevectors": 4, "frequency_cm-1": 28, "speed_km_per_s": 3.2, "lifetime_ps": 440, "percent_of_heat": 2.8}, {"branch": 3, "at": "q = (0, 0, 1/11)", "equivalent_wavevectors": 2, "frequency_cm-1": 41, "speed_km_per_s": 6.5, "lifetime_ps": 180, "percent_of_heat": 2.6}, {"branch": 3, "at": "q = (1/5, 1/11, 0)", "equivalent_wavevectors": 4, "frequency_cm-1": 55, "speed_km_per_s": 6.0, "lifetime_ps": 120, "percent_of_heat": 2.5}, {"branch": 1, "at": "q = (1/5, 0, 0)", "equivalent_wavevectors": 2, "frequency_cm-1": 25, "speed_km_per_s": 3.9, "lifetime_ps": 420, "percent_of_heat": 2.3}], "heat_capacity_weighted_anharmonic_linewidth_percent_of_frequency": 0.71, "cubic_forces_at_classical_thermal_displacements_percent_of_harmonic": 15, "four_phonon_percent_of_heat_carrying_phonons_scattering": 6, "tunnelling_percent_of_conductivity": 0}, "structure": {"cell": {"a": 11.868, "b": 5.424, "c": 5.442, "beta": 116.99}, "sites": [["Zn", "4c", 0.1287, 0, 0.8703], ["Si", "4c", 0.1268, 0.5136, 0.3822], ["As", "2a", 0, 0.2696, 0], ["P", "2b", 0, 0.7427, 0.5], ["P", "4c", 0.2499, 0.7595, 0.268]], "relaxed_in": "r²SCAN", "starting_structure": "a calculated one from the Materials Project"}, "ground_state": {"method": "r²SCAN", "program": "dft", "energy_above_hull_meV_per_atom": 4, "magnetic_order": "none"}, "notes_on_the_results": {"notes": ["The conductivity would be 6% higher without four-phonon scattering, and 1% lower in the relaxation-time approximation.", "Our own correction for the longest sound waves, which phono3py's mesh samples poorly, gives 18% of the conductivity.", "By the fitted force constants, the lowest optical mode at Γ is 100 cm⁻¹, with 65% of its kinetic energy on Zn, 16% on P (12% on P2) and 13% on As; and the lowest mode of the waves that double the cell, at q = (1/2, 1/2, 1/2), is 78 cm⁻¹, with 56% of its kinetic energy on Zn and 33% on As.", "A separate calculation of its harmonic spectrum, by frozen waves, found no imaginary mode at its own wavevectors."]}, "run_times": {"this_property": ["Drawing of randomly displaced supercells: 2 s on 4 vCPUs (AMD EPYC).", "r²SCAN single point, 78 runs: from 7 s (40 atoms, 9 k-points) to 21 s (40 atoms, 24 k-points) on 16 vCPUs, summing to 14 min.", "r²SCAN single point, 104 runs: from 11 s (24 atoms, 12 k-points) to 39 s (32 atoms, 12 k-points) on 4 vCPUs, summing to 36 min.", "r²SCAN DFPT permittivity and Born charges with their ground state (8 atoms, 128 k-points, further k-points of its own for the field's response): 28 s on 16 vCPUs (AMD EPYC).", "phono3py and FourPhonon, phonon Boltzmann transport with three-phonon scattering and randomly sampled four-phonon processes, after a fit of force constants to given forces (8 atoms, 1,210 three-phonon q-points): 4.8 min on 16 vCPUs (Intel Xeon).", "Together these used 7.5 vCPU-hours."]}}